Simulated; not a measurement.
{"material": "monolayer WSi₂N₄ on ZrSiTe", "family": "contacts to monolayer semiconductors", "design": {"channel": "WSi2N4", "contact": "ZrSiTe", "face": null}, "system": "monolayer WSi₂N₄ on ZrSiTe", "channel": "WSi₂N₄", "contact": "ZrSiTe", "contact_structure": "ZrSiS type", "contact_face": "(001)", "method": "One unstrained sheet on a slab of the contact, relaxed in r²SCAN+rVV10 by our DFT code, with 0.1 eV of Gaussian smearing, from a structure that the learned potential PET-MAD had chosen and relaxed. The free sheet's HSE06 band edges, with spin–orbit shifts from r²SCAN in VASP, are placed by the electrostatic potential at the sheet's innermost atoms. The values are the cells' weighted mean.", "check_against_measurements": {"summary": "Against published spectra of 18 monolayers on clean conductors (such as those of Bruix et al.), hole barriers were 0.20 eV off (root mean square, and 0.64 at worst), and the change from one channel to another 0.13 eV off, while three monolayer transistors' electron barriers (Xing et al. and Liu et al.) were 0.16 to 0.63 eV under the calculated ones. The change from one contact to another is much less sure: in those spectra it was 0.23 eV off, no better than predicting no change (0.20), and in devices, mostly of thicker flakes that were calculated as one sheet, it was 0.34 eV off against 0.42, a gain that rests on one laboratory's series, with only 5 of 14 large calculated changes measured at half their size or more. One more measured contact gave no result, as its relaxation didn't settle. A later comparison, with one spectrum each of MoSSe, WSSe, PtTe₂, phosphorene, arsenene and PbI₂ (such as that of Sakano et al.), was worse: their hole barriers were 0.38 eV off (0.73 for phosphorene), and a change of channel 0.41 eV, against 0.73 for predicting none. Beyond those, only the dichalcogenides of Mo and W, PtSe₂, InSe and GaSe were compared. The other properties, the metallic compounds and most of the other contacts weren't.", "properties": {"electron barrier": {"bar": "missed, with an error of 0.23 eV in a change of contact in spectra, against 0.20 for predicting no change, though it met the bar in devices and, over all the spectra, for a change of channel", "least_change_taken_as_resolved": "0.45 eV"}, "hole barrier": {"bar": "missed, with an error of 0.23 eV in a change of contact in spectra, against 0.20 for predicting no change, though it met the bar in devices and, over all the spectra, for a change of channel", "least_change_taken_as_resolved": "0.45 eV"}}, "failed": {"a barrier's change between two contacts, against spectra": "an error in a change of 0.23 eV, against a bar of 0.40 and 0.20 for predicting no change, though it beat that against devices"}}, "limits": "This is an ideal, clean and static contact to an undoped sheet, unlike a metal that is evaporated straight onto one. The free sheet's edges are moved rigidly, which leaves out the contact's screening of the gap and the mixing of their states. Barriers read from transistors can be far lower. Only pure Fe, Co and Ni have spin, and no charge density wave is looked for. The sheet can shift one thin slab's work function by up to about 0.3 eV.", "definitions": "The electron barrier is the sheet's conduction edge less the Fermi level, and the hole barrier the Fermi level less its valence edge. The spacing is between the two facing planes of atoms. The work of separation parts the two without letting either relax.", "free_sheet": {"structure": "MoSi₂N₄ type (α₁)", "lattice_A": [2.892, 2.892], "ionisation_energy_eV": 5.548, "electron_affinity_eV": 2.854}, "values": {"electron_barrier_eV": 1.87, "hole_barrier_eV": 0.824, "work_function_of_slab_underside_eV": 4.864, "vacuum_level_change_on_adding_sheet_eV": -0.139, "rigid_work_of_separation_J_per_m2": 0.283, "spacing_between_outer_planes_A": 3.559}, "cells": [{"contact_thickness": "1 layer", "contact_strains": [0.0195, -0.019], "area_A2": 108.64, "weight": 1, "values": {"electron_barrier_eV": 1.87, "hole_barrier_eV": 0.824, "work_function_of_slab_underside_eV": 4.864, "vacuum_level_change_on_adding_sheet_eV": -0.139, "rigid_work_of_separation_J_per_m2": 0.283, "spacing_between_outer_planes_A": 3.559}, "largest_force_eV_per_A": 0.013, "structure_from_learned_potential": {"cell_A": [[-2.892, 10.018, 0.0], [-10.121, -2.504, 0.0], [0.0, 0.0, 31.676]], "symbols": ["W", "N", "Si", "N", "N", "Si", "N", "W", "N", "Si", "N", "N", "Si", "N", "W", "N", "Si", "N", "N", "Si", "N", "W", "N", "Si", "N", "N", "Si", "N", "W", "N", "Si", "N", "N", "Si", "N", "W", "N", "Si", "N", "N", "Si", "N", "W", "N", "Si", "N", "N", "Si", "N", "W", "N", "Si", "N", "N", "Si", "N", "W", "N", "Si", "N", "N", "Si", "N", "W", "N", "Si", "N", "N", "Si", "N", "W", "N", "Si", "N", "N", "Si", "N", "W", "N", "Si", "N", "N", "Si", "N", "W", "N", "Si", "N", "N", "Si", "N", "W", "N", "Si", "N", "N", "Si", "N", "W", "N", "Si", "N", "N", "Si", "N", "Te", "Te", "Te", "Te", "Te", "Te", "Te", "Te", "Zr", "Zr", "Zr", "Zr", "Zr", "Zr", "Zr", "Zr", "Si", "Si", "Si", "Si", "Si", "Si", "Si", "Si", "Si", "Si", "Si", "Si", "Si", "Si", "Si", "Si", "Zr", "Zr", "Zr", "Zr", "Zr", "Zr", "Zr", "Zr", "Te", "Te", "Te", "Te", "Te", "Te", "Te", "Te"], "positions_A": [[-17.242, 5.242, 21.172], [-17.244, 6.912, 22.442], [-17.244, 6.91, 24.167], [-15.797, 6.076, 24.675], [-17.242, 6.911, 19.902], [-17.242, 6.911, 18.173], [-15.797, 6.078, 17.666], [-18.689, 7.746, 21.172], [-18.69, 9.416, 22.442], [-18.69, 9.415, 24.168], [-17.243, 8.58, 24.676], [-18.689, 9.415, 19.905], [-18.687, 9.415, 18.18], [-17.245, 8.58, 17.674], [-20.135, 10.252, 21.17], [-20.135, 11.92, 22.441], [-20.135, 11.919, 24.167], [-18.689, 11.085, 24.676], [-20.136, 11.922, 19.899], [-20.133, 11.921, 18.168], [-18.684, 11.084, 17.679], [-14.352, 5.243, 21.171], [-14.352, 6.912, 22.441], [-14.352, 6.91, 24.167], [-12.906, 6.076, 24.676], [-14.353, 6.912, 19.9], [-14.351, 6.912, 18.17], [-12.905, 6.076, 17.673], [-15.797, 7.747, 21.17], [-15.798, 9.416, 22.441], [-15.798, 9.414, 24.167], [-14.352, 8.58, 24.675], [-15.798, 9.417, 19.899], [-15.797, 9.416, 18.168], [-14.35, 8.582, 17.668], [-17.243, 10.251, 21.172], [-17.244, 11.921, 22.442], [-17.244, 11.919, 24.168], [-15.797, 11.085, 24.675], [-17.242, 11.92, 19.906], [-17.239, 11.92, 18.18], [-15.796, 11.087, 17.671], [-18.689, 12.756, 21.17], [-18.69, 14.425, 22.441], [-18.69, 14.423, 24.167], [-17.243, 13.589, 24.676], [-18.69, 14.426, 19.899], [-18.687, 14.424, 18.169], [-17.239, 13.588, 17.679], [-11.459, 5.243, 21.173], [-11.461, 6.912, 22.442], [-11.46, 6.91, 24.168], [-10.014, 6.076, 24.676], [-11.461, 6.913, 19.904], [-11.46, 6.914, 18.176], [-10.013, 6.08, 17.683], [-12.906, 7.747, 21.171], [-12.907, 9.417, 22.441], [-12.906, 9.415, 24.166], [-11.46, 8.581, 24.676], [-12.906, 9.417, 19.901], [-12.906, 9.418, 18.174], [-11.46, 8.583, 17.67], [-14.352, 10.252, 21.17], [-14.352, 11.921, 22.441], [-14.352, 11.919, 24.167], [-12.906, 11.085, 24.675], [-14.352, 11.921, 19.9], [-14.35, 11.922, 18.169], [-12.905, 11.087, 17.668], [-15.796, 12.756, 21.173], [-15.798, 14.426, 22.442], [-15.798, 14.424, 24.168], [-14.352, 13.589, 24.676], [-15.796, 14.426, 19.906], [-15.794, 14.426, 18.18], [-14.349, 13.595, 17.676], [-8.567, 5.242, 21.172], [-8.568, 6.912, 22.442], [-8.568, 6.91, 24.168], [-7.122, 6.076, 24.675], [-8.566, 6.911, 19.905], [-8.566, 6.911, 18.178], [-7.121, 6.078, 17.663], [-10.014, 7.747, 21.173], [-10.015, 9.416, 22.442], [-10.014, 9.415, 24.168], [-8.568, 8.58, 24.676], [-10.015, 9.416, 19.904], [-10.015, 9.416, 18.176], [-8.57, 8.58, 17.682], [-11.46, 10.252, 21.171], [-11.46, 11.921, 22.441], [-11.46, 11.919, 24.167], [-10.014, 11.085, 24.676], [-11.46, 11.922, 19.9], [-11.459, 11.922, 18.17], [-10.011, 11.087, 17.674], [-12.905, 12.756, 21.171], [-12.906, 14.425, 22.442], [-12.906, 14.423, 24.167], [-11.46, 13.589, 24.675], [-12.904, 14.424, 19.903], [-12.903, 14.426, 18.174], [-11.458, 13.591, 17.665], [-4.704, 6.889, 14.034], [-1.449, 4.999, 14.037], [-9.758, 5.625, 14.033], [-6.513, 3.756, 14.034], [-3.25, 1.88, 14.038], [0.003, -0.004, 14.037], [-8.314, 0.622, 14.041], [-5.053, -1.25, 14.032], [-3.978, 4.38, 12.646], [-0.72, 2.499, 12.645], [-9.038, 3.122, 12.645], [-5.782, 1.251, 12.647], [-2.526, -0.626, 12.644], [-2.168, 7.508, 12.647], [-7.588, -1.882, 12.648], [-7.23, 6.259, 12.645], [-3.072, 5.947, 10.512], [-9.939, 1.563, 10.511], [-8.132, 4.694, 10.512], [-4.879, 2.817, 10.512], [-1.624, 0.939, 10.511], [-11.384, 6.573, 10.513], [-6.685, -0.314, 10.512], [-6.324, 7.827, 10.511], [-5.602, 5.322, 10.528], [-2.348, 3.443, 10.528], [-10.662, 4.068, 10.528], [-7.409, 2.19, 10.528], [-4.155, 0.314, 10.528], [-3.793, 8.452, 10.528], [-9.215, -0.94, 10.528], [-8.854, 7.2, 10.528], [-4.699, 6.887, 8.396], [-1.446, 5.009, 8.396], [-9.76, 5.635, 8.396], [-6.507, 3.757, 8.396], [-3.253, 1.878, 8.396], [0.0, 0.0, 8.396], [-8.314, 0.626, 8.396], [-5.061, -1.252, 8.396], [-3.976, 4.383, 7.0], [-0.723, 2.504, 7.0], [-9.037, 3.13, 7.0], [-5.784, 1.252, 7.0], [-2.53, -0.626, 7.0], [-2.169, 7.513, 7.0], [-7.591, -1.878, 7.0], [-7.23, 6.261, 7.0]]}, "structure_after_dft": {"cell_A": [[-2.892, 10.018, 0.0], [-10.121, -2.504, 0.0], [0.0, 0.0, 31.676]], "symbols": ["W", "N", "Si", "N", "N", "Si", "N", "W", "N", "Si", "N", "N", "Si", "N", "W", "N", "Si", "N", "N", "Si", "N", "W", "N", "Si", "N", "N", "Si", "N", "W", "N", "Si", "N", "N", "Si", "N", "W", "N", "Si", "N", "N", "Si", "N", "W", "N", "Si", "N", "N", "Si", "N", "W", "N", "Si", "N", "N", "Si", "N", "W", "N", "Si", "N", "N", "Si", "N", "W", "N", "Si", "N", "N", "Si", "N", "W", "N", "Si", "N", "N", "Si", "N", "W", "N", "Si", "N", "N", "Si", "N", "W", "N", "Si", "N", "N", "Si", "N", "W", "N", "Si", "N", "N", "Si", "N", "W", "N", "Si", "N", "N", "Si", "N", "Te", "Te", "Te", "Te", "Te", "Te", "Te", "Te", "Zr", "Zr", "Zr", "Zr", "Zr", "Zr", "Zr", "Zr", "Si", "Si", "Si", "Si", "Si", "Si", "Si", "Si", "Si", "Si", "Si", "Si", "Si", "Si", "Si", "Si", "Zr", "Zr", "Zr", "Zr", "Zr", "Zr", "Zr", "Zr", "Te", "Te", "Te", "Te", "Te", "Te", "Te", "Te"], "positions_A": [[-17.252, 5.231, 21.138], [-17.252, 6.901, 22.388], [-17.253, 6.901, 24.123], [-15.807, 6.066, 24.616], [-17.252, 6.9, 19.886], [-17.254, 6.9, 18.152], [-15.808, 6.066, 17.654], [-18.699, 7.735, 21.138], [-18.699, 9.405, 22.389], [-18.699, 9.405, 24.123], [-17.252, 8.571, 24.616], [-18.698, 9.404, 19.888], [-18.698, 9.404, 18.156], [-17.255, 8.568, 17.661], [-20.145, 10.24, 21.136], [-20.144, 11.91, 22.388], [-20.144, 11.91, 24.123], [-18.699, 11.075, 24.617], [-20.146, 11.91, 19.884], [-20.144, 11.909, 18.148], [-18.696, 11.073, 17.667], [-14.361, 5.231, 21.136], [-14.361, 6.901, 22.388], [-14.361, 6.901, 24.122], [-12.915, 6.066, 24.616], [-14.362, 6.901, 19.884], [-14.362, 6.901, 18.149], [-12.915, 6.064, 17.66], [-15.807, 7.736, 21.136], [-15.806, 9.405, 22.388], [-15.807, 9.405, 24.122], [-14.361, 8.571, 24.616], [-15.808, 9.405, 19.884], [-15.808, 9.405, 18.148], [-14.362, 8.571, 17.656], [-17.252, 10.24, 21.138], [-17.253, 11.91, 22.389], [-17.253, 11.91, 24.123], [-15.807, 11.075, 24.616], [-17.252, 11.909, 19.889], [-17.252, 11.908, 18.156], [-15.808, 11.076, 17.658], [-18.699, 12.744, 21.136], [-18.698, 14.414, 22.388], [-18.698, 14.414, 24.123], [-17.253, 13.579, 24.617], [-18.7, 14.414, 19.884], [-18.699, 14.414, 18.148], [-17.251, 13.576, 17.665], [-11.469, 5.232, 21.138], [-11.47, 6.901, 22.388], [-11.469, 6.901, 24.123], [-10.023, 6.066, 24.617], [-11.47, 6.902, 19.887], [-11.471, 6.901, 18.154], [-10.024, 6.068, 17.67], [-12.916, 7.736, 21.136], [-12.916, 9.406, 22.387], [-12.915, 9.406, 24.122], [-11.469, 8.571, 24.616], [-12.915, 9.405, 19.884], [-12.916, 9.405, 18.149], [-11.469, 8.57, 17.657], [-14.361, 10.24, 21.136], [-14.361, 11.909, 22.388], [-14.361, 11.91, 24.122], [-12.915, 11.075, 24.616], [-14.361, 11.91, 19.884], [-14.361, 11.91, 18.149], [-12.916, 11.075, 17.656], [-15.806, 12.744, 21.138], [-15.807, 14.414, 22.389], [-15.807, 14.414, 24.123], [-14.361, 13.579, 24.616], [-15.807, 14.414, 19.888], [-15.807, 14.414, 18.155], [-14.361, 13.582, 17.664], [-8.577, 5.231, 21.138], [-8.577, 6.901, 22.389], [-8.577, 6.901, 24.123], [-7.131, 6.066, 24.616], [-8.576, 6.9, 19.888], [-8.578, 6.9, 18.155], [-7.132, 6.066, 17.652], [-10.023, 7.736, 21.138], [-10.024, 9.405, 22.388], [-10.023, 9.406, 24.123], [-8.577, 8.571, 24.617], [-10.024, 9.405, 19.887], [-10.024, 9.405, 18.154], [-8.58, 8.569, 17.668], [-11.47, 10.24, 21.136], [-11.469, 11.91, 22.388], [-11.469, 11.91, 24.122], [-10.023, 11.075, 24.616], [-11.47, 11.91, 19.884], [-11.47, 11.91, 18.149], [-10.021, 11.075, 17.662], [-12.915, 12.744, 21.137], [-12.915, 14.414, 22.389], [-12.915, 14.414, 24.123], [-11.469, 13.579, 24.616], [-12.914, 14.414, 19.887], [-12.915, 14.415, 18.154], [-11.47, 13.579, 17.653], [-4.701, 6.891, 14.1], [-1.447, 5.004, 14.104], [-9.758, 5.631, 14.096], [-6.51, 3.758, 14.099], [-3.251, 1.88, 14.106], [0.001, 0.002, 14.106], [-8.316, 0.625, 14.105], [-5.056, -1.249, 14.098], [-3.977, 4.383, 12.735], [-0.723, 2.504, 12.734], [-9.038, 3.128, 12.734], [-5.784, 1.254, 12.735], [-2.528, -0.623, 12.734], [-2.169, 7.513, 12.735], [-7.591, -1.878, 12.735], [-7.229, 6.262, 12.734], [-3.073, 5.948, 10.595], [-9.941, 1.564, 10.594], [-8.134, 4.695, 10.594], [-4.88, 2.818, 10.594], [-1.626, 0.94, 10.594], [-11.387, 6.574, 10.595], [-6.687, -0.313, 10.595], [-6.325, 7.827, 10.594], [-5.603, 5.322, 10.619], [-2.35, 3.444, 10.619], [-10.664, 4.069, 10.619], [-7.41, 2.191, 10.619], [-4.157, 0.314, 10.619], [-3.795, 8.452, 10.619], [-9.217, -0.94, 10.619], [-8.856, 7.2, 10.619], [-4.699, 6.887, 8.479], [-1.446, 5.009, 8.479], [-9.76, 5.635, 8.479], [-6.507, 3.757, 8.479], [-3.253, 1.878, 8.479], [0.0, 0.0, 8.479], [-8.314, 0.626, 8.479], [-5.061, -1.252, 8.479], [-3.976, 4.383, 7.108], [-0.723, 2.504, 7.108], [-9.037, 3.13, 7.108], [-5.784, 1.252, 7.108], [-2.53, -0.626, 7.108], [-2.169, 7.513, 7.108], [-7.591, -1.878, 7.108], [-7.23, 6.261, 7.108]]}}], "run_times": ["starting structure from the learned potential PET-MAD (153 atoms): 75 s on 16 vCPUs (AMD EPYC).", "r²SCAN+rVV10 relaxation in our DFT code (153 atoms): 647 s on 60 vCPUs (AMD EPYC).", "r²SCAN+rVV10 single point in our DFT code (153 atoms): 207 s on 60 vCPUs (AMD EPYC).", "r²SCAN+rVV10 single points on the whole and its two parts in our DFT code (153 atoms): 275 s on 60 vCPUs (AMD EPYC)."]}